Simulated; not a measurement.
{"material": "amorphous SiO₂/largely crystalline HfO₂ with an oxide layer of 75% Yb and 25% Mg", "family": "dipole layers between amorphous silica and largely crystalline hafnia", "design": {"dopant": "Mg", "codopant": "Yb", "share": 75}, "added_cations_1e14_per_cm2": {"Mg": 1.81, "Yb": 5.44}, "method": "Learned potentials made this structure. NEP89 quenched the two films, and PET-MAD relaxed them, and then, with every mass set to 25 u, melted the middle of the stack at 5000 K, held it at 3200 K for 4.5 ps, cooled it to 1400 K in 9 ps and then to 100 K, and relaxed it. r²SCAN in VASP at 420 eV (PAW, Γ point, dipole correction) then relaxed it for up to 12 steps, towards 0.12 eV/Å. Atoms tagged 0 stayed where the potentials put them, and those tagged 2 moved as one body. A threshold shift is the vacuum step of a blank, which is the same stack with a layer of HfO₂, less this stack's. The learned potential is poor for open 4f shells, so it melted Lu in place of Yb, and only the DFT relaxation tells the two apart. There Yb is trivalent, with its 4f electrons held in the core, so their levels are left out of the gap. Our DFT code has no PAW file of Eu, Gd or Yb with 4f in the core, so VASP calculated these cells. The undoped ones are our DFT code's.", "check_against_measurements": "This method missed its check: for six elements, differences between mean shifts were 0.32 V off, where 0.25 was allowed and predicting no change gives 0.44. That supports a large change's direction, and not its size. The other quantities are unchecked. No measured shift was compared for Yb.", "limits": "There is no silicon channel, gate metal or fixed charge, and the layer was put at the interface by hand. The potentials have no explicit long-range electrostatics. PET-MAD's energies favour large dipoles more than r²SCAN's do, so it probably exaggerates differences between layers. The slab's free faces can set its gap. The melt's height is fixed by an assumed volume for each oxide, which the added thickness mostly repeats.", "note": "This is one small glass. Its step scatters from glass to glass by 0.6 to 1.2 V, depending on the layer, so only the mean of many is a prediction. A state's shares are of its weight inside VASP's PAW spheres, and another division would give other shares.", "zero_of_the_shifts": "The blank only adds HfO₂ to HfO₂, which should shift nothing, yet its vacuum step lies 0.26 ± 0.05 V from that of the stack with no layer, for an unknown cause. So the zero of these shifts is unsure by about that much, and those from the blank were mostly more negative than the measured ones.", "threshold_shift_of_all_cells_V": {"mean": -0.277, "standard_error": 0.067, "cells": 126, "mean_from_the_stack_with_no_layer": -0.003}, "r2SCAN": {"vacuum_step_hafnia_less_silica_eV": -1.905, "slab_gap_eV": 4.143, "highest_filled_state_shares": {"Si": 0.0, "O": 0.89, "Hf": 0.04, "Yb": 0.06, "Mg": 0.0}, "lowest_empty_state_shares": {"Si": 0.0, "O": 0.14, "Hf": 0.86, "Yb": 0.0, "Mg": 0.0}, "threshold_shift_V": -0.117, "largest_force_left_eV_per_angstrom": 0.276, "dopants": {"Mg": {"effective_coordination_number": 4.24, "oxygen_bond_angstrom": 2.016, "share_of_its_oxygens_on_Si": 0.88, "share_of_its_oxygens_on_Hf": 0.0}, "Yb": {"effective_coordination_number": 4.98, "oxygen_bond_angstrom": 2.193, "share_of_its_oxygens_on_Si": 0.58, "share_of_its_oxygens_on_Hf": 0.58}}, "Si_O_Si_bridges": 37, "oxygens_on_one_Si": 22, "O_O_bonds": 0}, "structure_from_the_learned_potentials": {"cell_angstrom": [10.5, 10.5, 29.0], "elements": "Si O Si O Si O Si Si O O O Si O Si O O O Si O O O O Si O Si O O O O Si O O O O O O Si Si Si Si Si O O O O O Si O O O O O O O O O Si O O O Si Si O O O Si O Si O O Si Si O O Hf Hf O O Hf O Hf O O O O Hf Hf O Hf O Hf O O Hf O O O O O Hf O Hf O O O O Hf O O O O Hf O O Hf O O Hf Hf O O Hf O Hf Hf O Hf O O O Hf O O O Hf O O O O O O Hf Hf O Yb Yb Mg Yb O Yb O O O O O O Yb Yb O Mg O O O", "tags": "0101000011111101111111011001100100101110100001111000001000010100110100101212211221211221122211122111212111112212111122111222121212212212221212221111111111111111111", "positions_angstrom": [[3.743, 9.258, 7.473], [2.544, 3.683, 10.071], [0.996, 9.025, 6.632], [5.01, 4.067, 11.015], [5.669, 6.847, 7.639], [3.729, 0.395, 7.687], [1.188, 6.043, 6.312], [9.689, 3.949, 6.081], [5.446, 9.533, 14.131], [0.858, 1.172, 11.863], [6.256, 6.162, 17.809], [8.791, 1.137, 9.571], [0.739, 8.463, 10.626], [1.528, 4.518, 11.051], [6.398, 7.084, 9.064], [3.181, 7.924, 14.282], [3.262, 2.624, 15.129], [4.255, 3.939, 14.92], [0.212, 4.735, 10.147], [9.138, 10.269, 10.364], [2.868, 8.326, 17.06], [2.19, 5.783, 11.702], [3.985, 4.706, 6.434], [9.498, 2.241, 13.453], [2.214, 9.751, 16.765], [5.349, 4.508, 5.508], [6.988, 3.467, 7.341], [9.165, 2.259, 10.754], [2.8, 10.321, 12.745], [10.188, 5.199, 8.746], [9.614, 4.097, 7.708], [5.357, 7.903, 15.949], [8.946, 6.193, 9.031], [3.477, 3.138, 6.672], [9.933, 8.987, 12.728], [4.702, 2.614, 8.754], [0.198, 8.228, 18.643], [4.828, 8.025, 14.387], [4.058, 3.067, 10.248], [4.295, 1.884, 7.369], [8.789, 1.934, 14.905], [2.595, 9.152, 6.324], [4.532, 5.652, 7.684], [8.241, 4.316, 5.375], [0.747, 9.041, 8.242], [3.643, 1.78, 11.291], [9.704, 8.932, 11.116], [7.455, 5.627, 11.105], [8.457, 7.936, 10.811], [8.18, 1.117, 6.337], [0.695, 7.567, 5.965], [9.844, 1.242, 8.347], [0.072, 10.287, 6.143], [0.232, 5.026, 5.495], [2.18, 0.031, 10.05], [2.716, 5.594, 5.908], [6.854, 4.629, 6.19], [5.634, 1.477, 6.557], [7.288, 1.22, 8.748], [5.267, 3.492, 13.769], [9.772, 1.103, 6.695], [10.244, 2.334, 12.006], [5.046, 8.304, 7.136], [3.22, 8.6, 8.866], [2.12, 10.401, 15.315], [7.754, 6.697, 9.983], [6.85, 6.189, 6.7], [1.749, 9.084, 9.491], [0.929, 5.877, 7.923], [10.278, 2.436, 5.897], [2.388, 0.735, 11.47], [7.044, 1.832, 7.252], [0.692, 4.8, 16.236], [2.785, 2.932, 21.612], [2.518, 10.027, 19.631], [1.536, 6.424, 23.198], [5.639, 4.679, 23.622], [3.688, 6.12, 17.842], [10.063, 1.166, 18.106], [0.39, 4.675, 23.625], [1.537, 2.926, 23.198], [3.842, 1.141, 19.965], [8.034, 2.926, 21.612], [5.887, 9.751, 17.907], [6.479, 1.094, 19.641], [9.448, 8.174, 22.094], [6.786, 2.927, 23.199], [3.898, 8.295, 19.747], [2.369, 2.827, 19.482], [0.392, 8.175, 23.619], [4.199, 8.178, 22.094], [5.313, 9.928, 21.809], [3.844, 4.599, 20.004], [5.029, 1.277, 18.047], [7.725, 0.763, 14.808], [0.391, 1.177, 23.621], [8.033, 6.43, 21.612], [9.046, 1.071, 19.923], [6.286, 2.92, 17.971], [5.023, 7.813, 17.997], [2.832, 4.68, 23.57], [7.723, 6.222, 19.356], [0.062, 6.423, 21.809], [0.746, 3.616, 12.218], [1.182, 1.052, 19.611], [9.055, 2.925, 18.137], [7.541, 9.889, 19.371], [9.236, 8.28, 19.361], [0.064, 2.927, 21.808], [2.783, 9.926, 21.611], [3.147, 5.13, 14.685], [9.449, 4.675, 22.095], [1.307, 4.559, 19.472], [5.22, 0.896, 16.093], [6.81, 9.883, 15.888], [8.376, 0.001, 17.643], [8.083, 1.18, 23.57], [1.535, 9.925, 23.195], [7.308, 4.979, 16.011], [10.06, 1.551, 15.904], [0.682, 9.594, 17.663], [9.449, 1.177, 22.094], [5.641, 1.177, 23.624], [6.785, 6.428, 23.197], [7.624, 2.82, 19.548], [2.833, 8.177, 23.569], [4.998, 4.54, 18.333], [2.833, 1.179, 23.563], [3.72, 2.921, 18.004], [8.08, 4.678, 23.567], [4.199, 4.678, 22.095], [9.189, 4.816, 19.943], [8.084, 8.177, 23.57], [8.033, 9.928, 21.613], [10.334, 4.574, 18.081], [5.312, 2.927, 21.81], [2.784, 6.427, 21.612], [5.642, 8.18, 23.621], [0.613, 6.794, 18.008], [0.06, 9.926, 21.808], [6.57, 4.627, 19.793], [4.201, 1.177, 22.093], [6.787, 9.927, 23.199], [5.312, 6.429, 21.807], [1.235, 2.906, 15.627], [2.013, 6.564, 15.971], [1.487, 9.088, 13.771], [9.133, 7.555, 14.163], [7.718, 5.844, 14.356], [4.109, 0.8, 14.264], [0.596, 7.61, 14.858], [8.151, 3.312, 15.472], [1.27, 8.382, 19.854], [3.072, 0.219, 17.756], [1.039, 2.677, 17.737], [8.101, 8.496, 15.595], [2.413, 6.41, 19.529], [6.135, 5.034, 12.491], [5.245, 4.471, 16.133], [3.247, 6.309, 13.1], [6.666, 7.994, 19.494], [8.616, 5.608, 17.509], [5.19, 6.819, 13.325]]}, "structure_after_r2SCAN": {"cell_angstrom": [10.5, 10.5, 29.0], "elements": "Si O Si O Si O Si Si O O O Si O Si O O O Si O O O O Si O Si O O O O Si O O O O O O Si Si Si Si Si O O O O O Si O O O O O O O O O Si O O O Si Si O O O Si O Si O O Si Si O O Hf Hf O O Hf O Hf O O O O Hf Hf O Hf O Hf O O Hf O O O O O Hf O Hf O O O O Hf O O O O Hf O O Hf O O Hf Hf O O Hf O Hf Hf O Hf O O O Hf O O O Hf O O O O O O Hf Hf O Yb Yb Mg Yb O Yb O O O O O O Yb Yb O Mg O O O", "tags": "0101000011111101111111011001100100101110100001111000001000010100110100101212211221211221122211122111212111112212111122111222121212212212221212221111111111111111111", "positions_angstrom": [[3.743, 9.258, 7.473], [2.338, 3.364, 10.037], [0.996, 9.025, 6.632], [4.666, 4.158, 10.978], [5.669, 6.847, 7.639], [3.729, 0.395, 7.687], [1.188, 6.043, 6.312], [9.689, 3.949, 6.081], [5.389, 9.106, 13.65], [0.944, 1.071, 11.961], [5.934, 5.546, 17.316], [8.77, 1.02, 9.527], [0.739, 8.397, 10.603], [1.348, 4.311, 10.953], [6.398, 7.084, 9.064], [3.033, 7.561, 13.733], [3.071, 2.09, 14.541], [4.014, 3.424, 14.426], [0.018, 4.464, 10.077], [9.043, 10.058, 10.191], [2.431, 7.652, 16.458], [1.938, 5.702, 11.344], [3.985, 4.706, 6.434], [9.497, 1.893, 13.429], [1.754, 9.091, 16.301], [5.349, 4.508, 5.508], [6.988, 3.467, 7.341], [9.136, 2.025, 10.789], [2.934, 10.142, 12.622], [10.188, 5.199, 8.746], [9.614, 4.097, 7.708], [5.123, 7.53, 15.525], [8.946, 6.193, 9.031], [3.477, 3.138, 6.672], [9.916, 8.946, 12.653], [4.702, 2.614, 8.754], [-0.189, 7.47, 18.207], [4.651, 7.684, 13.941], [3.929, 2.989, 10.201], [4.295, 1.884, 7.369], [8.441, 1.41, 14.628], [2.595, 9.152, 6.324], [4.532, 5.652, 7.684], [8.241, 4.316, 5.375], [0.747, 9.041, 8.242], [3.731, 1.647, 11.229], [9.682, 8.84, 11.068], [7.406, 5.424, 10.964], [8.463, 7.721, 10.984], [8.18, 1.117, 6.337], [0.695, 7.567, 5.965], [9.844, 1.242, 8.347], [0.072, 10.287, 6.143], [0.232, 5.026, 5.495], [2.102, 0.031, 10.005], [2.716, 5.594, 5.908], [6.854, 4.629, 6.19], [5.634, 1.477, 6.557], [7.288, 1.22, 8.748], [5.202, 2.943, 13.406], [9.772, 1.103, 6.695], [10.228, 2.141, 12.001], [5.046, 8.304, 7.136], [3.22, 8.6, 8.866], [1.387, 9.917, 15.01], [7.72, 6.604, 9.967], [6.85, 6.189, 6.7], [1.745, 9.057, 9.481], [0.929, 5.877, 7.923], [10.278, 2.436, 5.897], [2.44, 0.63, 11.457], [7.044, 1.832, 7.252], [0.544, 3.934, 15.747], [2.338, 2.224, 21.108], [2.089, 9.302, 19.135], [1.089, 5.716, 22.694], [5.192, 3.97, 23.118], [3.366, 5.496, 17.357], [9.684, 0.438, 17.706], [-0.058, 3.966, 23.121], [1.089, 2.218, 22.694], [3.415, 0.434, 19.479], [7.587, 2.217, 21.109], [5.488, 9.135, 17.511], [6.075, 0.473, 19.187], [9.001, 7.466, 21.59], [6.339, 2.218, 22.695], [3.494, 7.614, 19.242], [1.981, 2.098, 18.977], [-0.056, 7.466, 23.115], [3.751, 7.47, 21.59], [4.866, 9.22, 21.305], [3.434, 3.906, 19.506], [4.657, 0.626, 17.596], [7.283, 0.36, 14.271], [-0.056, 0.468, 23.117], [7.586, 5.721, 21.108], [8.615, 0.35, 19.465], [5.916, 2.282, 17.52], [4.674, 7.192, 17.54], [2.385, 3.971, 23.067], [7.372, 5.566, 18.891], [-0.385, 5.714, 21.305], [0.603, 3.5, 12.2], [0.781, 0.335, 19.192], [8.735, 2.226, 17.726], [7.083, 9.255, 18.947], [8.844, 7.491, 18.934], [-0.383, 2.218, 21.304], [2.335, 9.217, 21.107], [3.062, 4.692, 14.078], [9.002, 3.966, 21.591], [0.914, 3.825, 18.926], [5.006, 0.343, 15.673], [6.6, 9.319, 15.519], [7.955, -0.712, 17.205], [7.636, 0.472, 23.066], [1.088, 9.216, 22.692], [6.98, 4.467, 15.638], [9.564, 0.812, 15.64], [0.285, 8.879, 17.317], [9.002, 0.469, 21.591], [5.193, 0.468, 23.12], [6.337, 5.719, 22.693], [7.25, 2.214, 19.061], [2.386, 7.468, 23.065], [4.625, 3.887, 17.855], [2.386, 0.47, 23.06], [3.352, 2.256, 17.519], [7.633, 3.969, 23.063], [3.751, 3.969, 21.591], [8.754, 4.08, 19.478], [7.637, 7.469, 23.067], [7.586, 9.22, 21.109], [10.024, 3.825, 17.502], [4.865, 2.219, 21.306], [2.336, 5.719, 21.108], [5.194, 7.471, 23.117], [0.258, 6.069, 17.502], [-0.387, 9.217, 21.305], [6.165, 4.003, 19.294], [3.754, 0.468, 21.589], [6.34, 9.218, 22.696], [4.865, 5.72, 21.303], [0.989, 1.861, 15.142], [1.662, 5.833, 15.402], [1.357, 8.693, 13.404], [8.943, 7.103, 13.55], [7.525, 5.338, 14.017], [4.653, 0.697, 13.616], [0.357, 6.959, 14.301], [7.809, 2.785, 15.181], [0.886, 7.62, 19.415], [2.7, -0.497, 17.285], [0.706, 1.856, 17.272], [7.9, 8.036, 14.992], [2.026, 5.681, 19.011], [6.145, 4.716, 12.347], [4.931, 3.899, 15.705], [3.274, 5.94, 12.564], [6.262, 7.327, 19.027], [8.318, 4.948, 17.089], [5.143, 6.468, 12.955]]}, "run_times": ["melt and quench of 2 cells with the learned potential PET-MAD, 64 runs (163 atoms): 2,110 to 5,695 s each on 4 vCPUs (AMD EPYC, Intel Xeon).", "r²SCAN relaxation in VASP, 128 runs (163 atoms): 940 to 15,876 s each on 16 vCPUs (AMD EPYC, Intel Xeon).", "HSE06 single point in VASP, 4 runs (163 atoms): 1,570 to 2,206 s each on 16 vCPUs (AMD EPYC)."]}